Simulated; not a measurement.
{"formula": "Ba2Fe2Ti4O13", "space_group": "C2/m", "property": "band gap and magnetic moments under pressure", "method": {"name": "r²SCAN+U (U = 2.5 eV on Fe and 1.4 eV on Ti), from cells of slightly less and more volume with the shape and atoms relaxed, at 0 K", "program": "dft", "known_error": "In our tests of r²SCAN on nine mostly stiff crystals without moments, the gap's dE/d ln V was on average 1.0 eV from the measured one and its dE/dP 7 meV per GPa, though a soft crystal's error per GPa can be many times that, and those tests say nothing of a magnet's slopes."}, "notes": ["The remaining notes are on the crystal's structure and ground state.", "In our tests on oxides, the gap in r²SCAN with a U missed measured ones by 0.5 eV on average, and was about as often too wide as too narrow.", "r²SCAN+U can choose the wrong magnetic order, or give one to a crystal that really has none."], "caution": "Some of these results are doubtful; see the notes after them.", "values": {"gap_slope_with_pressure_meV_per_GPa": null, "gap_slope_with_log_volume_eV": null, "least_direct_gap_slope_with_log_volume_eV": null, "log_moment_slope_with_log_volume": 0.03, "hydrostatic_bulk_modulus_GPa": 138}, "structure": {"cell": {"a": 15.257, "b": 3.893, "c": 9.161, "beta": 98.69}, "sites": [["Ba", "4i", 0.4499, 0, 0.2314], ["Fe", "4i", 0.2408, 0, 0.7673], ["Ti", "4i", 0.1212, 0, 0.0898], ["Ti", "4i", 0.168, 0, 0.4378], ["O", "2a", 0, 0, 0], ["O", "4i", 0.0708, 0, 0.299], ["O", "4i", 0.1286, 0, 0.6148], ["O", "4i", 0.1642, 0, 0.9151], ["O", "4i", 0.2354, 0, 0.2404], ["O", "4i", 0.2992, 0, 0.569], ["O", "4i", 0.3683, 0, 0.8874]], "relaxed_in": "r²SCAN+U (U = 2.5 eV on Fe and 1.4 eV on Ti)", "starting_structure": "a calculated one from the Alexandria database"}, "ground_state": {"method": "r²SCAN+U", "program": "dft", "energy_above_hull_meV_per_atom": 7, "band_gap_eV": 2.84, "magnetic_order": "antiferromagnetic"}, "notes_on_the_results": {"notes": ["With 2% less and more volume (steps of 0.02 in ln V), and the shape and atoms relaxed, in the same magnetic order, the pressure changes by +2.86 and −2.65 GPa, which is a bulk modulus of 138 GPa. Each 1% of volume changes a by 0.55%, b by 0.16% and c by 0.31%, and the angles too.", "The r²SCAN+U gap changes by −23 meV when squeezed and by +9 meV when stretched. Those make no single slope. The squeezed side alone gives a dE/d ln V of 1.15 eV and the stretched side 0.45, and neither counts as a result.", "The least direct gap changes by −28 meV when squeezed and by +19 meV when stretched. Those make no single slope. The squeezed side alone gives a dE/d ln V of 1.39 eV and the stretched side 0.96, and neither counts as a result.", "The integral of the spin density's size, which is 0.46 μB per atom, changes by −0.07% when squeezed and by +0.07% when stretched, so d ln m/d ln V is 0.03."]}, "run_times": {"this_property": ["r²SCAN+U relaxation in a fixed cell, 9 runs (42 atoms, 72 k-points, spin-polarised): from 79 s (2 steps) to 2.7 min (5 steps) on 16 vCPUs (AMD EPYC), summing to 19 min.", "r²SCAN+U single point with band energies, 3 runs (42 atoms, 72 k-points, spin-polarised): from 70 s (bands at 43 k-points) to 90 s (bands at 54 k-points) on 16 vCPUs (AMD EPYC), summing to 3.9 min.", "Together these used 6.1 vCPU-hours."]}}